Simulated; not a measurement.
{"formula": "CaV4O10", "space_group": "Pmm2", "property": "a calculation that gave no result", "of": {"calculation": "the phonons' Boltzmann equation", "settings": {"functional": "r2SCAN+U", "temperature": 300, "grain": 100}}, "method": {"name": "the phonons' Boltzmann equation, for the crystal as relaxed in r²SCAN+U (U = 1 eV on V)", "program": "dft"}, "notes": ["The remaining notes are on the crystal's structure and ground state.", "r²SCAN+U can choose the wrong magnetic order, or give one to a crystal that really has none.", "A U can give moments to a compound with one d electron that really has none, as it does the metal SrVO₃, and VO₂, whose ions really pair.", "With a U, an order of the d orbitals can distort a crystal far more than it really does."], "caution": "Some of these results are doubtful; see the notes after them.", "structure": {"cell": {"a": 3.578, "b": 11.288, "c": 4.811}, "sites": [["Ca", "1a", 0, 0, 0], ["V", "2g", 0, 0.3491, 0.2209], ["V", "2h", 0.5, 0.1553, 0.4619], ["O", "1b", 0, 0.5, 0.3258], ["O", "1c", 0.5, 0, 0.31], ["O", "2g", 0, 0.1768, 0.3202], ["O", "2g", 0, 0.35, 0.8939], ["O", "2h", 0.5, 0.1276, 0.798], ["O", "2h", 0.5, 0.3217, 0.3333]], "relaxed_in": "r²SCAN+U (U = 1 eV on V)", "starting_structure": "a calculated one from the Alexandria database"}, "ground_state": {"method": "r²SCAN+U", "program": "dft", "energy_above_hull_meV_per_atom": 39, "magnetic_order": "antiferromagnetic"}, "notes_on_the_results": {"notes": ["Those differ slightly, which adds to the error of any difference between the runs, and can by itself fail a check.", "The conductivity isn't settled, since in 1 of the first 2 pairs of displaced supercells the electrons settled with other magnetic moments than the crystal's at rest.", "The remaining notes are on the crystal's structure and ground state.", "The crystal's relaxation began in space group Amm2 with 15 atoms in the primitive cell, and didn't keep that symmetry.", "Learned potentials relaxed some other structures of this formula and put them higher, and DFT didn't calculate them, so one may still be lower."]}, "run_times": {"this_calculation": ["Drawing of randomly displaced supercells: 2 s on 4 vCPUs (AMD EPYC).", "r²SCAN+U single point, 2 runs (spin-polarised): 28 min (90 atoms, 3×3×3 k-mesh) and 49 min (150 atoms, 12 k-points) on 16 vCPUs (AMD EPYC).", "r²SCAN+U single point (150 atoms, 12 k-points, spin-polarised): 89 min on 32 vCPUs (AMD EPYC).", "r²SCAN+U single point, with its SCF unconverged (150 atoms, 12 k-points, spin-polarised): 80 min on 16 vCPUs (AMD EPYC).", "r²SCAN+U single point (90 atoms, 3×3×3 k-mesh, spin-polarised): 2.3 min on 16 vCPUs (AMD EPYC).", "Together these used 90 vCPU-hours."]}}